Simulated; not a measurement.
{"formula": "SrCaAg2", "space_group": "P4/mmm", "property": "optical response and colour of a metal", "method": {"name": "r²SCAN", "program": "dft", "known_error": "In our tests on 21 metals, its reflectance near 633 nm missed the measured one by 4 percentage points in the median, but by 19 to 28 in copper, TiN and AuAl₂, and in an earlier test by 38 in VN."}, "notes": ["The spectrum is that of independent particles, without local fields or spin–orbit coupling. The free electrons' damping isn't calculated, but taken as 0.1 eV. The transitions between bands are smeared by 0.1 eV, and their lifetimes, which would smooth peaks and dips, are left out.", "A reflectance is a flat surface's at normal incidence, and the colour is that of its mirror reflection in daylight. They and ε are means over polarisations. The film is free-standing and has that mean ε, and the sunlight is AM1.5G. The sphere is far smaller than the wavelength, and a value for a range is a mean over photon energy. The dip is the lowest clear local minimum from 390 to 750 nm, and its place is only rough.", "r²SCAN puts the filled d bands of Ag too high, so any transitions from them begin too low, in a true metal by some tenths of an eV.", "The lowest plasmon is taken as the first energy at which ε₁ rises through zero with an ε₂ under 2, or under 5 if that zero is sharp. The strongest peak of energy loss can lie far higher."], "values": {"unscreened_plasma_energy_of_free_electrons_eV": 5.72, "least_unscreened_plasma_energy_over_polarisations_eV": 5.5, "polarisation_of_plasmon_and_onset": "none, as they are those of the mean ε", "lowest_plasmon_eV": 7.12, "interband_onset_eV": null, "reflectance_percent": {"450 nm": 49, "550 nm": 52, "633 nm": 47, "650 nm": 46}, "permittivity_at_633_nm": {"ε1": -2.2, "ε2": 9.5}, "dip_in_reflectance": {"wavelength_nm": 670, "reflectance_percent": 45}, "interband_ε2": {"0.5 eV": 18, "0.75 eV": 5.4, "1 eV": 3.4, "1.25 eV": 3.5, "1.5 eV": 4.8, "2 eV": 9.3, "3 eV": 5.2, "5 eV": 3.2}, "plasmonic_quality_−ε1/ε2_at_633_nm": 0.23, "colour_CIELAB": {"L*": 77, "a*": -5, "b*": 1, "C*": 5}, "sunlight_absorbed_by_an_opaque_piece_percent": 35, "daylight_through_a_10_nm_film_percent": 42, "width_of_hyperbolic_range_eV": 0.0, "absorption_of_a_small_sphere_in_water_um2_per_um3": {"400 to 700 nm": 37, "700 to 1350 nm": 12}, "mean_interband_ε2_from_800_to_2500_nm": 5.5}, "structure": {"cell": {"a": 5.373, "c": 3.785}, "sites": [["Sr", "1a", 0, 0, 0], ["Ca", "1c", 0.5, 0.5, 0], ["Ag", "2e", 0, 0.5, 0.5]], "relaxed_in": "r²SCAN", "starting_structure": "a calculated one from the Alexandria database"}, "ground_state": {"method": "r²SCAN", "program": "dft", "energy_above_hull_meV_per_atom": 62, "magnetic_order": "none"}, "notes_on_the_results": {"notes": ["The free electrons' plasma energy is 5.72 eV (5.8 across c and 5.5 along c). The mean ε₁ first rises through zero at 4.13 eV, but with an ε₂ of 2.7 that is too damped to count as a plasmon. With such a loss a zero counts only if its width is under a fifth of its energy, and this one's width is 2.00 eV. The lowest zero that is sharp, or has little loss, is the plasmon at 7.12 eV. By axis, the lowest plasmons are: 7.15 eV (a zero at 4.17 eV is too damped) across c and 7.07 eV (a zero at 4.07 eV is too damped) along c.", "Up to 8 eV, the mean ε₂ of the transitions between bands has local peaks of 9.5 at 2.1 eV and 3.5 at 4.6 eV. It is already over 1 at 0.3 eV, the lowest energy that is looked at, so no onset is given. A clear window, in which it stays under 1 just above the plasmon, is looked for only where the plasmon lies under 5 eV.", "At 633 nm, depending on the polarisation, it reflects 49% across c and 44% along c, a contrast of 5 points.", "Between 0.5 and 5 eV, a small sphere of it in water absorbs with its most prominent peak at 3.67 eV, where its cross-section for each volume is 96 μm² per μm³ and ε is −1.8 + 3.1i. The sphere's plasmon needs ε₁ near −3.5 and a small ε₂.", "From 4.50 eV to 4.94 eV, ε₁ is negative for one polarisation and positive for another, and that is the widest of several such stretches. But to count as hyperbolic it has to be larger in size than ε₂ in both, and no such range is 0.05 eV wide. Within that stretch it comes nearest at 4.61 eV, where ε is 0.30 + 3.4i across c and −0.34 + 3.7i along c.", "The remaining notes are on the crystal's structure and ground state.", "Another structure of this formula, one from Alexandria in space group Amm2, lies 49 meV per atom below the crystal."]}, "run_times": {"this_property": ["r²SCAN single point with independent-particle optics (4 atoms, 512 k-points, 72 bands, k·p interpolation between the k-points): 50 s on 4 vCPUs (Intel Xeon)."]}}